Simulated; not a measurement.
{"formula": "Sc3RhN", "space_group": "Cmcm", "property": "electric field gradients and quadrupole couplings", "method": {"name": "r²SCAN", "program": "dft", "known_error": "In our tests on 74 crystals, 83 quadrupole couplings of various elements lay typically 10% from the measured ones, and within 25% four times in five, though small ones can be far off."}, "notes": ["The gradients are for atoms at rest. Vzz is the tensor's principal value of largest size. A coupling is the size of eQVzz/h, for the isotope's tabulated quadrupole moment Q (Stone, IAEA, INDC(NDS)-0833, 2021). A site's number counts its element's sites in the structure's order."], "caution": "Some of these results are doubtful; see the notes after them.", "structure": {"cell": {"a": 3.253, "b": 11.691, "c": 8.482}, "sites": [["Sc", "4c", 0, 0.0539, 0.25], ["Sc", "8f", 0, 0.3725, 0.0531], ["Rh", "4c", 0, 0.7403, 0.25], ["N", "4a", 0, 0, 0]], "relaxed_in": "r²SCAN", "starting_structure": "a calculated one from the Alexandria database"}, "values": {"sites": {"Sc1": {"Vzz_1e21_V_per_m2": -4.75, "asymmetry": 0.53, "Vzz_axis": "along c", "isotope": "45Sc", "quadrupole_coupling_size_MHz": 25.3, "highest_NQR_line_MHz": 5.26}, "Sc2": {"Vzz_1e21_V_per_m2": 3.2, "asymmetry": 0.87, "Vzz_axis": "at 84° to its shortest bond (to N)", "isotope": "45Sc", "quadrupole_coupling_size_MHz": 17.0, "highest_NQR_line_MHz": 3.35}, "Rh": {"Vzz_1e21_V_per_m2": 3.93, "asymmetry": 0.5}, "N": {"Vzz_1e21_V_per_m2": 0.72, "asymmetry": 1.0, "isotope": "14N", "quadrupole_coupling_size_MHz": 0.354, "highest_NQR_line_MHz": 0.354}}}, "ground_state": {"method": "r²SCAN", "program": "dft", "energy_above_hull_meV_per_atom": 99, "magnetic_order": "none"}, "notes_on_the_results": {"notes": ["At Rh and N, a coarser mesh of k-points may change the gradient by up to a quarter, or by 0.04 × 10²¹ V/m² where it is small.", "Where the asymmetry is near 1, Vzz's sign and axis say little."]}, "run_times": {"this_property": ["r²SCAN single point with electric field gradients, 2 runs (10 atoms): 11 s (1,176 k-points) and 22 s (2,430 k-points) on 16 vCPUs."]}}